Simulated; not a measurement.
{"formula": "Ca2NbN3", "space_group": "C2/c", "property": "Seebeck coefficient against doping and temperature", "of": {"carriers": "electrons"}, "method": {"name": "Boltzmann equation at a constant relaxation time, on HSE06's bands with spin–orbit coupling, as our own script fitted them to its levels and r²SCAN's", "program": "The DFT code and BoltzTraP2 26.3.1", "known_error": "In our only tests with gaps over 1 eV in r²SCAN, on three oxides and TiCoSb, whose gaps reach 2.2 eV, it fell short of all 14 measured coefficients, typically by a third."}, "notes": ["BoltzTraP2 interpolated the bands from 314 k-points that symmetry leaves distinct, and misses further points near the edges by about 1 meV.", "Each mass is that of one parabolic band with as many electrons and the same conductivity or Seebeck coefficient.", "The values without an axis are for grains of all orientations side by side. In so low a symmetry the axes are the conductivity's principal ones, which are found anew at each doping and temperature.", "While one sign of carrier conducts, the coefficient depends on how the relaxation time changes with energy, and not on its length. The second set of values has scattering in proportion to the density of states, which in doped crystals missed measurements by more, nearly always falling short, and sometimes had the wrong sign.", "The highest power factor is sought among the dopings of 10¹⁷ to 10²¹ per cm³ that give the coefficient the carriers' own sign, and leave the Fermi level within 0.5 eV of the gap.", "Doping only moves the Fermi level in the static crystal's bands, which is crude at 10²¹ per cm³. Phonon drag and polarons are left out, and whether the crystal can be so doped or so heated isn't calculated.", "The remaining notes are on the crystal's structure and ground state.", "The gap in r²SCAN is typically 20 to 30% too narrow, by our tests."], "caution": "The crystal's structure or ground state is in some doubt; see the notes after the results.", "values": {"net_doping_per_cm3": [1e+18, 1e+19, 1e+20, 1e+21], "seebeck_coefficient_microvolt_per_K": {"300 K": [-483, -288, -116, -32], "600 K": [-575, -377, -190, -62], "900 K": [-630, -432, -241, -88]}, "seebeck_coefficient_with_scattering_by_density_of_states_microvolt_per_K": {"300 K": [-432, -240, -80, -12], "600 K": [-522, -325, -142, -24], "900 K": [-573, -375, -185, -38]}, "seebeck_coefficient_by_axis_microvolt_per_K": {"best conducting": {"300 K": [-483, -288, -116, -33], "600 K": [-575, -378, -190, -64], "900 K": [-632, -434, -242, -91]}, "second": {"300 K": [-484, -288, -117, -31], "600 K": [-575, -378, -191, -61], "900 K": [-630, -433, -241, -88]}, "third": {"300 K": [-483, -288, -116, -28], "600 K": [-574, -376, -189, -55], "900 K": [-627, -429, -237, -81]}}, "conductivity_over_relaxation_time_1e18_per_ohm_m_s": {"300 K": [0.051, 0.51, 5.0, 40], "600 K": [0.049, 0.49, 4.7, 39], "900 K": [0.046, 0.46, 4.5, 38]}, "conductivity_over_relaxation_time_by_axis_1e18_per_ohm_m_s": {"best conducting": {"300 K": [0.084, 0.84, 8.1, 67], "600 K": [0.079, 0.79, 7.7, 66], "900 K": [0.075, 0.75, 7.3, 63]}, "second": {"300 K": [0.035, 0.35, 3.4, 28], "600 K": [0.034, 0.34, 3.3, 27], "900 K": [0.032, 0.32, 3.1, 26]}, "third": {"300 K": [0.035, 0.35, 3.4, 26], "600 K": [0.033, 0.33, 3.2, 25], "900 K": [0.031, 0.31, 3.0, 24]}}, "fermi_level_above_the_conduction_band_bottom_eV": {"300 K": [-0.08, -0.02, 0.08, 0.34], "600 K": [-0.22, -0.1, 0.05, 0.33], "900 K": [-0.38, -0.2, 0.0, 0.32]}, "conductivity_mass_in_electron_masses": {"300 K": [0.55, 0.55, 0.57, 0.7], "600 K": [0.58, 0.58, 0.6, 0.71], "900 K": [0.61, 0.62, 0.63, 0.74]}, "seebeck_mass_in_electron_masses": {"300 K": [0.92, 0.92, 0.93, 1.1], "600 K": [0.94, 0.94, 0.95, 1.0], "900 K": [0.96, 0.96, 0.97, 1.0]}, "highest_power_factor_over_relaxation_time_1e10_W_per_m_K2_s": {"300 K": 6.8, "600 K": 18, "900 K": 33}, "doping_at_that_power_factor_per_cm3": {"300 K": 7e+19, "600 K": 2e+20, "900 K": 4e+20}, "seebeck_coefficient_at_that_power_factor_microvolt_per_K": {"300 K": -135, "600 K": -134, "900 K": -138}, "gap_of_these_bands_eV": 2.05}, "structure": {"cell": {"a": 10.343, "b": 6.724, "c": 5.949, "beta": 116.94}, "sites": [["Ca", "8f", 0.1672, 0.0837, 0.0798], ["Nb", "4e", 0, 0.4195, 0.25], ["N", "4e", 0, 0.1332, 0.25], ["N", "8f", 0.1416, 0.4385, 0.0617]], "relaxed_in": "r²SCAN", "starting_structure": "a guess, made by putting other elements into another crystal's structure, and relaxing or resizing it with learned potentials"}, "ground_state": {"method": "r²SCAN", "program": "dft", "energy_above_hull_meV_per_atom": 17, "magnetic_order": "none"}, "notes_on_the_results": {"notes": ["The bands are r²SCAN's, corrected by a fit to HSE06's own levels at 42 k-points. Near the edges the fit misses a point that is left out of it by about 2 meV, on average.", "The bands have a gap of 2.05 eV, against a gap of 1.44 eV in r²SCAN with spin–orbit coupling.", "Within 0.3 eV of their bottom, the conduction bands have minima at a point near k = (0.56, 0, −0.31) (2 valleys). Here k is in the reciprocal axes of the conventional cell. Valleys with a barrier of under 15 meV between them count as one.", "The remaining notes are on the crystal's structure and ground state.", "The crystal lies 17 meV per atom above another structure of this formula, one from our own calculations in space group Cc."]}, "run_times": {"this_property": ["r²SCAN+SOC single point with band energies, 5 runs (12 atoms, 48 k-points): from 13 s (bands at 10 k-points) to 26 s (bands at 121 k-points) on 16 vCPUs (AMD EPYC), summing to 1.7 min.", "Gaussian-process model of a hybrid's correction to the bands, 3 runs: 1 s each on 4 vCPUs (Intel Xeon), summing to 3 s.", "HSE06+SOC single point with band energies, 2 runs (12 atoms, 3×3×3 k-mesh, light settings): 65 s (bands at 14 k-points) and 83 s (bands at 18 k-points) on 16 vCPUs (AMD EPYC).", "BoltzTraP2, band interpolation and Boltzmann transport (12 atoms, 6 bands, 314 irreducible k-points): 5 s on 4 vCPUs (Intel Xeon).", "BoltzTraP2, band interpolation and search for valleys (12 atoms, 6 bands, 314 irreducible k-points): 4 s on 4 vCPUs (Intel Xeon).", "Together these used 67 vCPU-minutes."]}}